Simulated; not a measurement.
{"formula": "Ag3AuTe2", "space_group": "I4_132", "property": "dielectric response", "method": {"name": "r²SCAN perturbation theory, at 0 K", "program": "dft"}, "notes": ["In our tests on crystals that have gaps under 1.5 eV and no Pb or Bi, the electronic permittivity was up to 40% off.", "The indices and the reflectance, at normal incidence, hold well below the gap and above the vibrations, and the polarisability is by Clausius and Mossotti's relation.", "Tensors have x along a and y in the plane of a and b, and a Born tensor is that of the atom at its site's listed position, with a row for each direction of the field.", "The listed frequencies are harmonic, at Γ and transverse, with each degenerate set given once. Stability away from Γ wasn't calculated.", "The remaining notes are on the crystal's structure and ground state.", "The ground state's band edges weren't searched for again with spin–orbit coupling, so its gap with that may be too wide. The ground state's two gaps alone don't show whether spin–orbit coupling has inverted the bands.", "r²SCAN puts Cu's and Ag's filled d levels too high, so such a compound's gap is typically 0.6 to 1.1 eV too narrow, and can close."], "caution": "Some of these results are doubtful; see the notes after them.", "structure": {"cell": {"a": 10.468}, "sites": [["Ag", "24f", 0.3569, 0, 0.25], ["Au", "8a", 0.125, 0.125, 0.125], ["Te", "16e", 0.2705, 0.2705, 0.2705]], "relaxed_in": "r²SCAN", "starting_structure": "a measured one from the Crystallography Open Database"}, "values": {"static_permittivity": 28.4, "electronic_permittivity": 15.6, "ionic_permittivity": 12.8, "refractive_index": 3.95, "principal_refractive_indices": [3.947, 3.947, 3.947], "birefringence": 0.0, "reflectance_below_the_gap": 0.355, "electronic_polarisability_Å3_per_formula_unit": 28.4, "static_permittivity_tensor": [[28.4, 0, 0], [0, 28.4, 0], [0, 0, 28.4]], "electronic_permittivity_tensor": [[15.6, 0, 0], [0, 15.6, 0], [0, 0, 15.6]], "born_charges_e": [{"site": "Ag", "mean": 1.51, "tensor": [[1.16, 0, 0], [0, 1.55, 0.01], [0, -0.08, 1.81]]}, {"site": "Au", "mean": 0.55, "tensor": [[0.55, 0.43, 0.43], [0.43, 0.55, 0.43], [0.43, 0.43, 0.55]]}, {"site": "Te", "mean": -2.53, "tensor": [[-2.53, 0.76, 0.34], [0.34, -2.53, 0.76], [0.76, 0.34, -2.53]]}], "infrared_active_frequencies_cm-1": [24, 32, 47, 52, 66, 81, 83, 103, 179], "permittivity_that_each_adds": [4.34, 0.03, 0.32, 0.01, 1.46, 0.19, 5.4, 0.91, 0.13], "other_optical_frequencies_cm-1": [22, 28, 35, 40, 45, 45, 59, 65, 66, 69, 74, 78, 89, 118, 120, 121, 140, 143, 178], "highest_polar_longitudinal_frequency_cm-1": 180}, "ground_state": {"method": "r²SCAN", "program": "dft", "energy_above_hull_meV_per_atom": 1, "magnetic_order": "none"}, "notes_on_the_results": {"notes": ["The least direct gap is only 0.36 eV in r²SCAN, whose gaps are usually too narrow, so the electronic permittivity and the figures that grow with it may be too large. In our tests r²SCAN's ε∞ was 7% above measurement in GaAs, but 29% in Cu₂O, whose band edge has d states.", "Of the 12.8 that the ions add to the mean permittivity, 5.40 comes from the vibration at 83 cm⁻¹ (kinetic energy 58% Ag and 35% Te), 4.34 from that at 24 cm⁻¹ (49% Te and 48% Ag) and 1.46 from that at 66 cm⁻¹ (87% Ag). The polar vibrations' mean frequency, weighted by what each adds and taken over inverse squares, is 38 cm⁻¹.", "The lowest optical vibration's kinetic energy is 41% Ag, 39% Au and 20% Te, and the highest one's 52% Au and 47% Te.", "Spin–orbit coupling may invert the bands, and these values, which leave it out, could then be far off.", "The structure's symmetry forbids piezoelectricity.", "The remaining notes are on the crystal's structure and ground state.", "Learned potentials relaxed some other structures of this formula and put them higher, and DFT didn't calculate them, so one may still be lower."], "on_the_method": {"known_error": "In our tests against measurements, in r²SCAN, electronic permittivities over 5, in transition metals' compounds, were typically 16% too high (12 crystals), and static ones from 20 to 40 were 16% off (20, mostly measured at room temperature)."}}, "run_times": {"this_property": ["r²SCAN DFPT Γ-point phonons, permittivity and Born charges with their ground state (24 atoms, 4×4×4 k-mesh, 7×7×7 k-mesh for the density and further k-points of its own for the field's response): 2.7 min on 16 vCPUs (AMD EPYC).", "r²SCAN DFPT Γ-point phonons with their ground state (24 atoms, 7×7×7 k-mesh): 17 min on 16 vCPUs (Intel Xeon).", "Together these used 5.1 vCPU-hours."]}}